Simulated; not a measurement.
{"formula": "HfIrPdIn", "space_group": "F-43m", "property": "Mössbauer parameters", "of": {"nucleus": "193Ir"}, "method": {"name": "r²SCAN", "program": "dft", "known_error": "In our tests its isomer shifts missed 7 measured ones by 0.12 mm/s on average, of a range of 2.5, but none was in an alloy."}, "notes": ["The parameters are for atoms at rest. They are calculated with harder PAW data than usual. Velocities are for the γ ray of 73 keV.", "The isomer shift is against Ir metal, from the density at the nucleus by a straight line that is fitted to the measured shifts of 7 sites. So few sites make the known error itself unsure, and five of them are complex ions, which we calculated in salts of our own choice.", "The values leave out spin–orbit coupling."], "structure": {"cell": {"a": 6.513}, "sites": [["Hf", "4a", 0, 0, 0], ["Ir", "4c", 0.25, 0.25, 0.25], ["Pd", "4d", 0.75, 0.75, 0.75], ["In", "4b", 0.5, 0.5, 0.5]], "relaxed_in": "r²SCAN", "starting_structure": "a calculated one from the Alexandria database"}, "values": {"sites": {"Ir": {"isomer_shift_mm_per_s": 0.74, "quadrupole_splitting_mm_per_s": 0}}}, "ground_state": {"method": "r²SCAN", "program": "dft", "energy_above_hull_meV_per_atom": 81, "magnetic_order": "none"}, "notes_on_the_results": {"notes": ["By Löwdin's projections, Ir's d orbitals hold 8.12 electrons. These counts move charge from anions to cations, so they compare only between sites with like neighbours, and to about 0.03 electron."]}, "run_times": {"this_property": ["r²SCAN single point with electric field gradients, 2 runs (4 atoms, 800 eV cutoff): 54 s (18×18×18 k-mesh) and 78 s (24×24×24 k-mesh) on 4 vCPUs (AMD EPYC).", "r²SCAN single point (4 atoms, 15×15×15 k-mesh): 21 s on 4 vCPUs (AMD EPYC).", "Together these used 10 vCPU-minutes."]}}